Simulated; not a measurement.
{"formula": "C17H13BrN4O2", "space_group": "P-1", "property": "spin–orbit splittings at the band edges", "method": {"name": "r²SCAN with spin–orbit coupling", "program": "dft", "known_error": "In our tests on 11 semiconductors with no atom heavier than tellurium, r²SCAN's split-off energies were typically 5% under the measured ones (in Carrier and Wei, arXiv:cond-mat/0403409), while its gaps are usually too narrow, and its spin splittings have had only one test against measurement (Sakano et al., arXiv:1205.3005)."}, "notes": ["The bands, and so the gap, were made self-consistent with spin–orbit coupling, with no atom moved.", "The crystal has an inversion, which with time reversal keeps every level twofold, so no band's spins are split.", "Coordinates of k are in the reciprocal axes of the conventional cell.", "The remaining notes are on the crystal's structure and ground state.", "In a crystal of molecules, the gap in r²SCAN+rVV10 was typically 35 to 45% narrower than by G₀W₀ in our tests."], "values": {"r²SCAN_gap_without_the_coupling_eV": 2.7, "r²SCAN_gap_with_the_coupling_eV": 2.7, "valence_top_at": "near k = (0.21, −0.08, 0.08)", "conduction_bottom_at": "zone-boundary point k = (0.5, 0, 0)", "valence_spin_splitting_meV": 0, "valence_spin_splitting_coefficient_α_eV_Å": 0, "conduction_spin_splitting_meV": 0, "conduction_spin_splitting_coefficient_α_eV_Å": 0}, "structure": {"cell": {"a": 8.282, "b": 8.468, "c": 11.973, "alpha": 93.16, "beta": 107.04, "gamma": 113.3}, "sites": [["C", "2i", 0.0409, 0.3522, 0.4409], ["C", "2i", 0.0419, 0.2597, 0.5328], ["C", "2i", 0.0622, 1.0011, 0.8112], ["C", "2i", 0.0553, 0.23, 0.0767], ["C", "2i", 0.0866, 0.1475, 0.1794], ["C", "2i", 0.1152, 0.9759, 0.3687], ["C", "2i", 0.1208, 0.8818, 0.4684], ["C", "2i", 0.1249, 0.7, 0.6546], ["C", "2i", 0.1612, 0.7658, 0.1087], ["C", "2i", 0.2697, 1.0021, 1.002], ["C", "2i", 0.2589, 0.2079, 0.2726], ["C", "2i", 0.2729, 0.121, 0.3667], ["C", "2i", 0.2848, 0.9315, 0.5663], ["C", "2i", 0.2876, 0.8422, 0.66], ["C", "2i", 0.3849, 0.2297, 0.8914], ["C", "2i", 0.4144, 0.5275, 0.3136], ["C", "2i", 0.4299, 0.3693, 0.2769], ["H", "2i", 0.0581, 0.7481, 0.1517], ["H", "2i", 0.1658, 0.4638, 0.4428], ["H", "2i", 0.1695, 0.296, 0.6077], ["H", "2i", 0.1514, 0.6375, 0.0779], ["H", "2i", 0.3005, 0.8482, 0.1706], ["H", "2i", 0.3467, 0.3388, 0.8946], ["H", "2i", 0.4059, 0.208, 0.8074], ["H", "2i", 0.4048, 0.1692, 0.4395], ["H", "2i", 0.4126, 0.0429, 0.5727], ["H", "2i", 0.4133, 0.8839, 0.7371], ["H", "2i", 0.4498, 0.3712, 0.1908], ["H", "2i", 0.5105, 0.2567, 0.966], ["H", "2i", 0.4462, 0.6304, 0.6573], ["O", "2i", 0.1739, 0.3611, 0.0605], ["O", "2i", 0.42, 0.0709, 0.0832], ["N", "2i", 0.0491, 0.0833, 0.7201], ["N", "2i", 0.1239, 0.8509, 0.0075], ["N", "2i", 0.2346, 0.071, 0.9007], ["N", "2i", 0.4018, 0.6508, 0.3478], ["Br", "2i", 0.1298, 0.5716, 0.7797]], "relaxed_in": "r²SCAN+rVV10", "starting_structure": "a measured one from the Crystallography Open Database"}, "ground_state": {"method": "r²SCAN+rVV10", "program": "dft", "energy_above_hull_meV_per_atom": 242, "magnetic_order": "none"}, "notes_on_the_results": {"notes": ["Without the coupling, neither edge is a threefold level that lies clear of the other bands, so no split-off energy is given.", "The remaining notes are on the crystal's structure and ground state.", "Its volume ends 8% smaller than in the measured structure from which it began. The calculation leaves out thermal and zero-point expansion."]}, "run_times": {"this_property": ["r²SCAN single point, 2 runs (74 atoms): 25 s (18 k-points) and 53 s (60 k-points) on 16 vCPUs (Intel Xeon).", "r²SCAN single point with band energies, 3 runs (74 atoms, 18 k-points): from 31 s (bands at 31 k-points) to 72 s (bands at 30 k-points) on 16 vCPUs (Intel Xeon), summing to 2.4 min.", "r²SCAN+SOC single point with band energies (74 atoms, 18 k-points, with a search for the band edges over many further k-points): 73 s on 16 vCPUs (Intel Xeon).", "Together these used 79 vCPU-minutes."]}}